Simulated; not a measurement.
{"formula": "KYZnTe3", "space_group": "Cmcm", "property": "refractive index and optical absorption", "method": {"name": "r²SCAN+rVV10 by independent particles, moved to HSE06's gap, without excitons, local fields, phonons or spin–orbit coupling", "program": "dft", "known_error": "In our tests on 54 crystals with direct gaps over 1.2 eV, it missed the refractive index measured below the gap by 3% on average, while Abbe numbers were about a quarter too high, and absorption near the edge was often only half the measured."}, "notes": ["If p, d or f levels of Te form a band edge, spin–orbit coupling mixes them, which can brighten a weak or forbidden transition, though not one that parity forbids, and can shrink the spread between polarisations.", "The onsets share the error of HSE06's gap. In our tests on 150 semiconductors to which it gave 1 to 4 eV, HSE06 missed the measured gap by 0.3 eV on average, and was up to about 1 eV too narrow in ionic ones.", "The remaining notes are on the crystal's structure and ground state.", "The gap in r²SCAN+rVV10 is typically 20 to 30% too narrow, by our tests.", "With spin–orbit coupling a gap in r²SCAN+rVV10 is usually too narrow, so it needn't be nearer the real one than the gap without."], "caution": "Some of these results are doubtful; see the notes after them.", "values": {"refractive_index_at_long_wavelengths": 2.58, "electronic_permittivity": 6.65, "refractive_index_at_589_nm": 2.88, "refractive_index_at_589_nm_by_polarisation": {"along a": 3.0, "along b": 2.71, "along c": 2.91}, "birefringence_at_long_wavelengths": 0.145, "birefringence_at_589_nm": 0.288, "abbe_number": null, "onset_of_direct_absorption_at_1_per_μm_eV": 2.3, "onset_above_band_gap_eV": 0.22, "onset_of_direct_absorption_at_10_per_μm_eV": 2.86, "direct_absorption_at_589_nm_per_μm": 0, "efficiency_of_an_ideal_solar_cell_0.5_μm_thick_by_direct_absorption_percent": 14.4}, "structure": {"cell": {"a": 4.357, "b": 15.396, "c": 11.595}, "sites": [["K", "4c", 0, 0.2489, 0.25], ["Y", "4a", 0, 0, 0], ["Zn", "4c", 0, 0.5368, 0.25], ["Te", "4c", 0, 0.9297, 0.25], ["Te", "8f", 0, 0.3671, 0.5621]], "relaxed_in": "r²SCAN+rVV10", "starting_structure": "a calculated one from the Alexandria database"}, "ground_state": {"method": "r²SCAN+rVV10", "program": "dft", "energy_above_hull_meV_per_atom": 15, "magnetic_order": "none"}, "notes_on_the_results": {"notes": ["Every transition is moved up by 0.40 eV, which makes the least direct gap 2.13 eV, as in HSE06. The band gap in HSE06 is 2.07 eV, and without phonons nothing is absorbed between the two.", "The transition across r²SCAN+rVV10's least direct gap, at Γ, is forbidden or nearly so: its Kane energy 2|p|²/m is under 0.01 eV. The first transition at that point whose mean Kane energy is 1 eV or more lies 0.31 eV higher.", "Some polarisation reaches 1 per μm at 2.27 eV, and at 2.78 eV all of them do, a spread of 0.52 eV. By axis, it is first reached at 2.27 eV along a, 2.45 eV along b and 2.78 eV along c.", "Up to 9 eV, the mean ε₂, smoothed by 0.1 eV, has peaks of 11 at 3.8 eV, 8.7 at 4.5 eV and 9.1 at 6.6 eV.", "The mean index rises by 0.3034 from 656 to 486 nm, for an Abbe number of 6.2, which doesn't count, since the crystal absorbs at or near those wavelengths.", "Sunlight (AM1.5G) offers 13.0 mA/cm² above the band gap of 2.07 eV, of which a film 500 nm thick on a mirror, with no reflection at its front, absorbs 8.9 by direct transitions. With only the radiative loss of a perfect absorber with that gap, a film's efficiency would be 14.4%.", "Spin–orbit coupling, which is left out, narrows the least direct gap by 0.25 eV, and may move the onsets by as much. The absorption at 589 nm could then be much stronger."]}, "run_times": {"this_property": ["HSE06 single point with band energies (12 atoms, 24 k-points, bands at 3 k-points): 23 s on 16 vCPUs (Intel Xeon).", "r²SCAN+rVV10 single point with independent-particle optics (12 atoms, 81 k-points, 158 bands, k·p interpolation between the k-points): 2.5 min on 4 vCPUs (Intel Xeon).", "r²SCAN+rVV10 single point with independent-particle optics (12 atoms, 81 k-points, 1 k-point for the optics, 34 empty bands): 63 s on 4 vCPUs (Intel Xeon).", "Together these used 21 vCPU-minutes."]}}